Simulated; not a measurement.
{"formula": "Ca4PBr5", "space_group": "C2/m", "property": "band gap", "method": {"name": "HSE06, without phonons or spin–orbit coupling, but for the values that name the coupling", "program": "dft", "known_error": "In our tests on 150 semiconductors to which it gave 1 to 4 eV, HSE06 missed the measured gap by 0.3 eV on average, and was up to about 1 eV too narrow in ionic ones."}, "notes": ["Coordinates of k are in the reciprocal axes of the conventional cell."], "structure": {"cell": {"a": 18.087, "b": 4.183, "c": 8.185, "beta": 105.25}, "sites": [["Ca", "4i", 0.1613, 0, 0.1012], ["Ca", "4i", 0.4975, 0, 0.7637], ["P", "2a", 0, 0, 0], ["Br", "2c", 0, 0, 0.5], ["Br", "4i", 0.3309, 0, 0.1521], ["Br", "4i", 0.3304, 0, 0.655]], "relaxed_in": "r²SCAN+rVV10", "starting_structure": "a calculated one from the Alexandria database"}, "values": {"band_gap_eV": 2.88, "gap_type": "indirect", "valence_top_at": "Γ", "conduction_bottom_at": "zone-boundary point k = (1, 0, 0)", "least_direct_gap_eV": 2.91, "least_direct_gap_at": "zone-boundary point k = (1, 0, 0)", "band_gap_with_spin_orbit_eV": 2.88}, "ground_state": {"method": "r²SCAN+rVV10", "program": "dft", "energy_above_hull_meV_per_atom": 3, "band_gap_eV": 2.32, "magnetic_order": "none"}, "notes_on_the_results": {"notes": ["Spin–orbit coupling doesn't change the gap in r²SCAN on this structure, and so is taken not to change HSE06's."]}, "run_times": {"this_property": ["HSE06 single point with band energies (10 atoms, 36 k-points, bands at 4 k-points): 16 s on 16 vCPUs (Intel Xeon).", "r²SCAN single point, 2 runs (10 atoms): 12 s (36 k-points) and 16 s (135 k-points) on 4 vCPUs (Intel Xeon).", "r²SCAN single point with band energies (10 atoms, 36 k-points, bands at 86 k-points): 4 s on 16 vCPUs (AMD EPYC).", "r²SCAN single point with band energies (10 atoms, 36 k-points, bands at 25 k-points): 13 s on 4 vCPUs (Intel Xeon).", "r²SCAN+SOC single point with band energies (10 atoms, 36 k-points, with a search for the band edges over many further k-points): 8 s on 16 vCPUs (AMD EPYC).", "Together these used 10 vCPU-minutes.", "Of these, the runs added for a study of the band edges with spin–orbit coupling (methods run: r²SCAN, r²SCAN+SOC) used 5.9 vCPU-minutes.", "A calculation may also rest on runs that weren't added for it."]}}